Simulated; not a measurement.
{"formula": "BaPa(PO4)2", "space_group": "C2/c", "property": "effective masses", "method": {"name": "r²SCAN without spin–orbit coupling or phonons, as the bare bands' conductivity masses, averaged over each edge's carriers at 300 K", "program": "The DFT code and BoltzTraP2 26.3.1"}, "notes": ["A carrier's mass is the harmonic mean over directions.", "The distance to the next band is the least at one k-point, among the states within 0.1 eV of the edge.", "The moments are held in their order, which a real crystal may have lost at 300 K. Another order, even of nearly the same energy, can halve or double a heavy mass.", "Values are capped at 50 mₑ. A heavier mass is only rough, and the interpolation's noise can make it far too light.", "In reality an actinide's 5f bands are much changed by spin–orbit coupling and by correlation, which are left out, so the figures for any edge that is made of them are only a rough guide.", "Coordinates of k are in the reciprocal axes of the conventional cell.", "The remaining notes are on the crystal's structure and ground state.", "Few compounds of Pa have been made, so a missing competing phase is likelier than usual.", "A partly filled 5f shell has several states in r²SCAN, and a calculation can end in one that is up to 0.1 eV per atom above the lowest, with another gap and another ranking of the magnetic orders.", "r²SCAN puts the filled 5f levels of protactinium too high and the empty ones too low, so the real gap may be much wider than r²SCAN's, as it was by 1.5 to 2 eV in our tests of three dioxides.", "With spin–orbit coupling a gap in r²SCAN is usually too narrow, so it needn't be nearer the real one than the gap without.", "r²SCAN can choose the wrong magnetic order, or give one to a crystal that really has none."], "caution": "Some of these results are doubtful; see the notes after them.", "structure": {"cell": {"a": 12.696, "b": 5.417, "c": 9.562, "beta": 102.1}, "sites": [["Ba", "4c", 0.25, 0.25, 0], ["Pa", "4e", 0, 0.1837, 0.25], ["P", "8f", 0.09, 0.2623, 0.609], ["O", "8f", 0.0288, 0.1866, 0.9103], ["O", "8f", 0.1092, 0.4821, 0.1802], ["O", "8f", 0.1252, 0.2774, 0.4643], ["O", "8f", 0.1531, 0.0566, 0.7031]], "relaxed_in": "r²SCAN", "starting_structure": "a guess, made by putting other elements into another crystal's structure, and relaxing or resizing it with learned potentials"}, "values": {"electron_mass_mₑ": "over 50", "electron_masses_by_direction_mₑ": {"along b": 49, "at 6° from c": "over 50", "at 6° from the normal to the bc plane": "over 50"}, "electron_density_of_states_mass_mₑ": 37, "effective_density_of_conduction_states_at_300_K_per_cm3": 5.7e+21, "conduction_bottom_at": "zone-boundary point k = (0.5, 0.5, −0.5)", "distance_to_the_next_conduction_band_of_its_spin_eV": 0.0, "hole_mass_mₑ": "over 50", "hole_masses_by_direction_mₑ": {"along c": "over 50", "along b": "over 50", "normal to the bc plane": "over 50"}, "hole_density_of_states_mass_mₑ": 30, "effective_density_of_valence_states_at_300_K_per_cm3": 4e+21, "valence_top_at": "zone-boundary point k = (0.5, 0.5, 0)", "distance_to_the_next_valence_band_of_its_spin_eV": "over 3"}, "ground_state": {"method": "r²SCAN", "program": "dft", "energy_above_hull_meV_per_atom": 0, "magnetic_order": "antiferromagnetic", "kind_of_order_is_decided_in_this_method": false}, "notes_on_the_results": {"notes": ["Spin–orbit coupling, which is left out, takes much of r²SCAN's gap, so the real masses may be far from these, and even several times lighter.", "The conduction band comes within 0.02 eV of its bottom at the zone-boundary point k = (0.5, 0.5, 0) too.", "Electrons, whose edge lies at the zone-boundary point k = (0.5, 0.5, −0.5): 49.0 mₑ along b, 710 at 6° from c and 1600 at 6° from the normal to the bc plane, with a harmonic mean of 130. Their band comes within 0.02 eV of that edge at the zone-boundary point k = (0.5, 0.5, 0), where the gap counts as direct. Their density-of-states mass, with all bands and valleys, is 37.2 mₑ. At the edge's own wavevector, the next band of its spin lies 0.03 eV higher. Among the states within 0.1 eV of the edge, that vertical distance falls to zero.", "Holes, whose edge lies at the zone-boundary point k = (0.5, 0.5, 0): 240 mₑ along c, 340 along b and 4800 normal to the bc plane, with a harmonic mean of 410. Their density-of-states mass, with all bands and valleys, is 29.6 mₑ. At the edge's own wavevector, the next band of its spin lies 3.73 eV lower. Among the states within 0.1 eV of the edge, that vertical distance falls to about 3.53 eV.", "HSE06 puts a band edge in another valley, so the masses may differ from these.", "The gap of these bands, 1.18 eV, is well under HSE06's, 3.35, so their edges may be other states than the real ones, or have other shapes.", "The interpolation failed our checks on a uniform k-mesh of 192 points, so these masses are from one of 480, with any finer points near the band edges.", "A check of the slopes at some points suggests that the interpolation makes the electrons about 12% too heavy.", "The remaining notes are on the crystal's structure and ground state.", "The ground state's moments on protactinium are the spins alone, without the orbital moments that spin–orbit coupling brings. The real moments on protactinium, and their order, may be quite different, or they may vanish.", "The magnetic order is undecided, since the lowest states are too close to rank with confidence.", "The gap depends on the order: in r²SCAN and on the same k-points, another state, with a net moment of 1.0 μB per formula unit, has a gap that is 0.11 eV narrower."], "on_the_method": {"known_error": "We have no test on magnets or on bands as narrow as its electrons' and holes', whose masses depend strongly on the functional, and whose real carriers often hop as small polarons."}}, "run_times": {"this_property": ["r²SCAN single point with band energies, 10 runs (24 atoms, 120 k-points, spin-polarised): from 19 s (bands at 1 k-point) to 4.0 min (bands at 320 k-points) on 16 vCPUs, summing to 17 min.", "BoltzTraP2, band interpolation and Boltzmann transport, 2 runs (24 atoms, 16 bands): 6 s (57 irreducible k-points) and 6 s (186 irreducible k-points) on 4 vCPUs (Intel Xeon).", "Together these used 4.4 vCPU-hours."]}}